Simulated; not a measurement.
{"formula": "YPt3Ga6", "space_group": "P2_1/m", "property": "relaxed structure and formation energy", "method": {"name": "r²SCAN", "program": "our DFT code", "known_error": "On alloys and other crystals with few anions or none in our tests, it missed measured formation enthalpies by 0.05 eV per atom and volumes by 1.5% on average. Its competing phases and elements may have used any of our builds. Put on one zero, their energies agreed within 0.13 meV per atom in nine of ten, but about one magnetic run in fifty ended in another state."}, "notes": ["The values with spin–orbit coupling rest on a further run, with no atom moved. All the others leave it out. In our tests on six compounds, our DFT code and VASP differed by 0.01 eV per atom on average in the coupling's effect on the formation energy.", "The hull is built from a list of measured and predicted phases of these elements, in the same method. Most of those were relaxed by a learned potential and then loosely by DFT, which in a few left the potential's cell as it was.", "In our tests the cohesive energies of 22 transition metals missed by 0.4 eV per atom on average, and a compound carries its elements' errors in proportion.", "The states at the Fermi level are averaged over about 0.1 eV.", "A label such as Pt1 counts that element's sites, in the structure's order.", "The formation energy is relative to hcp Y (ferromagnetic in r²SCAN, unlike the real metal; the moments lower that metal by about 40 meV per Y atom), fcc Pt and α-Ga.", "Our list of phases has no other structure of this formula, so none was compared."], "caution": "Some of these results are doubtful; see the notes after them.", "values": {"formation_energy_eV_per_atom": -0.737, "energy_above_hull_meV_per_atom": 61, "cohesive_energy_eV_per_atom": 4.56, "band_gap_eV": 0.0, "states_at_fermi_level_per_eV_per_atom": 0.31, "unenhanced_sommerfeld_coefficient_mJ_per_K2_per_mol_of_atoms": 0.74, "density_g_per_cm3": 10.38, "volume_Å3_per_atom": 17.48, "magnetic_order": "none", "formation_energy_with_spin_orbit_eV_per_atom": -0.725, "band_gap_with_spin_orbit_eV": 0.0, "states_at_fermi_level_with_spin_orbit_per_eV_per_atom": 0.33, "dimensions_of_bonding": 3, "is_polar": false, "nearest_neighbours_Å": {"Pt–Ga": 2.48, "Ga–Ga": 2.56, "Y–Ga": 3.0}, "neighbours": {"Y": "10 Ga at 3.00 to 3.39 Å and 6 Pt at 3.30 to 3.47 Å", "Pt1": "7 Ga at 2.53 to 2.67 Å, 1 Pt at 3.09 Å and 2 Y at 3.30 Å", "Pt2": "7 Ga at 2.50 to 2.61 Å, 1 Pt at 3.09 Å and 1 Y at 3.31 Å", "Pt3": "7 Ga at 2.48 to 2.67 Å and 3 Y (2 at 3.42 and 1 at 3.47 Å)", "Ga1": "3 Pt (2 at 2.53 and 1 at 2.58 Å), 3 Ga (2 at 2.86 and 1 at 2.94 Å) and 3 Y (2 at 3.04 and 1 at 3.11 Å)", "Ga2 and Ga5": "4 Pt at 2.55 to 2.67 Å, 6 Ga at 2.73 to 3.13 Å and 1 Y at 3.19 to 3.39 Å", "Ga3": "4 Pt (1 at 2.51, 1 at 2.53 and 2 at 2.55 Å) and 5 Ga (1 at 2.68, 2 at 2.73 and 2 at 2.84 Å)", "Ga4": "3 Pt (1 at 2.48 and 2 at 2.50 Å), 4 Ga (1 at 2.56, 1 at 2.68 and 2 at 2.92 Å) and 2 Y at 3.00 Å", "Ga6": "4 Ga (1 at 2.56, 2 at 2.83 and 1 at 3.06 Å), 3 Pt (1 at 2.58 and 2 at 2.61 Å) and 3 Y (1 at 3.30 and 2 at 3.37 Å)"}, "lowest_mixture_of_other_formulas": [{"formula": "YPt2Ga4", "space_group": "Pnma", "share_of_atoms": 0.7, "formation_energy_eV_per_atom": -0.869, "structure_is_from": "Alexandria"}, {"formula": "PtGa2", "space_group": "Fm-3m", "share_of_atoms": 0.3, "formation_energy_eV_per_atom": -0.63, "structure_is_from": "the Materials Project"}], "energy_above_that_mixture_meV_per_atom": 61}, "structure": {"cell": {"a": 8.676, "b": 4.255, "c": 9.493, "beta": 94.04}, "sites": [["Y", "2e", 0.0541, 0.25, 0.297], ["Pt", "2e", 0.1712, 0.25, 0.8861], ["Pt", "2e", 0.3924, 0.25, 0.1558], ["Pt", "2e", 0.7284, 0.25, 0.4888], ["Ga", "2e", 0.1697, 0.25, 0.6143], ["Ga", "2e", 0.4277, 0.25, 0.4294], ["Ga", "2e", 0.4638, 0.25, 0.904], ["Ga", "2e", 0.7104, 0.25, 0.7486], ["Ga", "2e", 0.6904, 0.25, 0.2199], ["Ga", "2e", 0.8953, 0.25, 0.9707]], "relaxed_in": "r²SCAN", "before_relaxation": {"source": "a calculated one from the Alexandria database", "space_group": "P2_1/m", "cell": {"a": 8.503, "b": 4.331, "c": 9.679, "beta": 96.88}, "sites": [["Y", "2e", 0.0695, 0.25, 0.2656], ["Pt", "2e", 0.1537, 0.25, 0.8806], ["Pt", "2e", 0.4046, 0.25, 0.1607], ["Pt", "2e", 0.7792, 0.25, 0.4994], ["Ga", "2e", 0.1106, 0.25, 0.598], ["Ga", "2e", 0.417, 0.25, 0.4434], ["Ga", "2e", 0.4522, 0.25, 0.9057], ["Ga", "2e", 0.6867, 0.25, 0.7377], ["Ga", "2e", 0.7075, 0.25, 0.2335], ["Ga", "2e", 0.8736, 0.25, 0.971]]}}, "notes_on_the_results": {"notes": ["DFT reaches this structure both by itself and after a learned potential has taken the relaxation's first steps. No distortion of lower symmetry was looked for, except any that an order of spins or orbitals brings, so the crystal may be unstable against one.", "The crystal's relaxation moved far from the starting structure.", "No lower state came from starting with parallel spins."]}, "run_times": {"relaxation_and_ground_state": ["The learned potential PET-MAD, first guess at the structure, which DFT may not use (20 atoms): 15 s on 4 vCPUs (Intel Xeon).", "Our DFT code, r²SCAN single point, 2 runs (20 atoms, spin-polarised): 56 s (30 k-points) and 65 s (36 k-points) on 4 vCPUs (Intel Xeon).", "Our DFT code, r²SCAN single point, 4 runs (20 atoms): from 13 s (96 k-points, light settings) to 28 s (256 k-points) on 16 vCPUs (Intel Xeon), summing to 77 s.", "Our DFT code, r²SCAN relaxation, 2 runs (20 atoms): 28 s (48 k-points, 8 steps) and 41 s (120 k-points, 7 steps) on 16 vCPUs (Intel Xeon).", "Our DFT code, r²SCAN single point with band energies (20 atoms, 140 k-points, bands at 210 k-points): 50 s on 16 vCPUs (Intel Xeon).", "Our DFT code, r²SCAN single point with density of states (20 atoms, 72 k-points, 576-point k-mesh for the density of states): 36 s on 16 vCPUs (Intel Xeon).", "Our DFT code, r²SCAN+SOC single point with density of states (20 atoms, 72 k-points, 576-point k-mesh for the density of states): 2.8 min on 16 vCPUs (Intel Xeon).", "Together these used 1.9 vCPU-hours."]}}